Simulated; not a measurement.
{"formula": "Tl3I2Cl", "space_group": "C2/c", "property": "electric field gradients and quadrupole couplings", "method": {"name": "r²SCAN+rVV10", "program": "dft", "known_error": "In our tests on 74 crystals, 83 quadrupole couplings of various elements lay typically 10% from the measured ones, and within 25% four times in five, though small ones can be far off."}, "notes": ["The gradients are for atoms at rest. Vzz is the tensor's principal value of largest size. A coupling is the size of eQVzz/h, for the isotope's tabulated quadrupole moment Q (Stone, IAEA, INDC(NDS)-0833, 2021). A site's number counts its element's sites in the structure's order.", "Spin–orbit coupling is left out, which can move the gradients at and beside Tl and I. In our tests it moved some heavy elements' by next to nothing, and Bi's in Bi₂Se₃ by over half.", "We haven't compared a gradient at Tl1 and Tl2 with measurement, so the known error doesn't cover it.", "The remaining notes are on the crystal's structure and ground state.", "Without spin–orbit coupling, the gap in r²SCAN+rVV10 of a halide of Tl or Pb is typically about 10% too narrow.", "With spin–orbit coupling a gap in r²SCAN+rVV10 is usually too narrow, so it needn't be nearer the real one than the gap without."], "structure": {"cell": {"a": 14.829, "b": 6.805, "c": 9.627, "beta": 108.85}, "sites": [["Tl", "4e", 0, -0.0233, 0.25], ["Tl", "8f", 0.1441, 0.495, 0.5725], ["I", "8f", 0.1779, 0.0058, 0.0887], ["Cl", "4e", 0, 0.4269, 0.25]], "relaxed_in": "r²SCAN+rVV10", "starting_structure": "a calculated one from the Alexandria database"}, "values": {"sites": {"Tl1": {"Vzz_1e21_V_per_m2": 5.85, "asymmetry": 0.22}, "Tl2": {"Vzz_1e21_V_per_m2": -4.35, "asymmetry": 0.28}, "I": {"Vzz_1e21_V_per_m2": 2.09, "asymmetry": 0.68, "isotope": "127I", "quadrupole_coupling_size_MHz": 34.8, "highest_NQR_line_MHz": 9.7}, "Cl": {"Vzz_1e21_V_per_m2": -1.5, "asymmetry": 0.38, "Vzz_axis": "at 90° to its shortest bond (to Tl)", "isotope": "35Cl", "quadrupole_coupling_size_MHz": 2.96, "highest_NQR_line_MHz": 1.51}}}, "ground_state": {"method": "r²SCAN+rVV10", "program": "dft", "energy_above_hull_meV_per_atom": 40, "magnetic_order": "none"}, "notes_on_the_results": {"notes": ["By Löwdin's projections, Cl's p orbital along the axis of Vzz holds 1.83 electrons, and the two across it 1.81 each on average. These counts move charge from anions to cations, so they compare only between sites with like neighbours, and to about 0.03 electron. In our tests an imbalance of under 0.2 electron followed the gradient poorly."]}, "run_times": {"this_property": ["r²SCAN+rVV10 single point with electric field gradients (12 atoms, 96 k-points): 17 s on 16 vCPUs (Intel Xeon).", "r²SCAN+rVV10 single point (12 atoms, 96 k-points): 21 s on 16 vCPUs (Intel Xeon).", "Together these used 10 vCPU-minutes."]}}